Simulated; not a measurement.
{"formula": "Ba3Sb2", "space_group": "P-3m1", "property": "effective masses", "method": {"name": "r²SCAN+rVV10 without spin–orbit coupling or phonons, as the bare bands' conductivity masses, averaged over each edge's carriers at 300 K", "program": "The DFT code and BoltzTraP2 26.3.1", "known_error": "In our tests against HSE06 with spin–orbit coupling, r²SCAN's mean masses were 8% off for the electrons of 12 semiconductors and 13% off for the holes of nine, which were mostly too light."}, "notes": ["A carrier's mass is the harmonic mean over directions.", "The distance to the next band is the least at one k-point, among the states within 0.1 eV of the edge.", "Spin–orbit coupling on its heavy atoms can change the masses markedly."], "caution": "The crystal's structure or ground state is in some doubt; see the notes after the results.", "structure": {"cell": {"a": 5.888, "c": 7.326}, "sites": [["Ba", "1a", 0, 0, 0], ["Ba", "2d", "1/3", "2/3", 0.3027], ["Sb", "2d", "1/3", "2/3", 0.7877]], "relaxed_in": "r²SCAN+rVV10", "starting_structure": "a calculated one from the Alexandria database"}, "values": {"electron_mass_mₑ": 0.4, "electron_masses_by_direction_mₑ": {"in the ab plane": 0.42, "along c": 0.36}, "electron_density_of_states_mass_mₑ": 0.61, "effective_density_of_conduction_states_at_300_K_per_cm3": 1.2e+19, "conduction_bottom_at": "K", "distance_to_the_next_conduction_band_eV": 1.25, "hole_mass_mₑ": 0.37, "hole_masses_by_direction_mₑ": {"in the ab plane": 0.91, "along c": 0.17}, "hole_density_of_states_mass_mₑ": 0.45, "effective_density_of_valence_states_at_300_K_per_cm3": 7.6e+18, "valence_top_at": "Γ", "distance_to_the_next_valence_band_eV": 0.94}, "ground_state": {"method": "r²SCAN+rVV10", "program": "dft", "energy_above_hull_meV_per_atom": 23, "magnetic_order": "none"}, "notes_on_the_results": {"notes": ["The remaining notes are on the crystal's structure and ground state.", "The crystal's relaxation began in space group C2/m with 15 atoms in the primitive cell, and ended within 0.03 Å of the higher symmetry of space group P-3m1.", "The crystal lies 23 meV per atom above another structure of this formula, one from our own calculations in space group Pnma.", "In r²SCAN+rVV10, a gap as narrow as this crystal's is often half the real one, or less."]}, "run_times": {"this_property": ["r²SCAN+rVV10 single point with band energies (5 atoms, 135 k-points, bands at 38 k-points): 9 s on 4 vCPUs (Intel Xeon).", "r²SCAN+rVV10 single point with band energies, 5 runs (5 atoms, 135 k-points): from 7 s (bands at 198 k-points) to 8 s (bands at 320 k-points) on 16 vCPUs (AMD EPYC), summing to 37 s.", "BoltzTraP2, band interpolation and Boltzmann transport (5 atoms, 2 bands, 465 irreducible k-points): 13 s on 4 vCPUs (Intel Xeon).", "Together these used 11 vCPU-minutes."]}}